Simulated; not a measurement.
{"material": "amorphous Al₇₈P₂₂ oxide", "family": "silicate glasses and oxynitrides", "design": {"base": "Al", "second": "P", "second_percent": 22, "third": null, "third_percent": 0, "fourth": null, "fourth_percent": 0, "nitrogen": 0}, "nominal_atomic_percent": {"Al": 28.68, "O": 63.24, "P": 8.09}, "method": "One cell of this glass, which learned potentials quenched from the melt and DFT then relaxed. One cell's values scatter about the glass's. Springs kept the hot anions from pairing. So fast a quench leaves more disorder than a real glass has, and the composition may really crystallise or unmix. VASP then calculated the cells in r²SCAN+rVV10 at one k-point, without spin. A cell counts as relaxed if no force is over 0.15 eV/Å. A learned potential proposes how the ions follow a strain or a field, and directions in which it slides are pinned. That can leave one cell's modulus a fifth too high. The moduli are Voigt's averages, an upper bound. Neighbours are counted within 1.32 times the cation's usual distance to its three nearest anions, and their means are over the cations. The mean bond length averages each kind of bond's median. The formation energy is from the elements' crystals and molecules, whose runs had their own cutoff and k-meshes, with no correction. The electrons' responses are plain r²SCAN's. The spectrum is of independent electrons on a finer mesh, with the empty bands raised by HSE06's shift. Tauc's line is fitted where α is 30,000 to 200,000 per cm, and no gap is given where it ends well below the cells' lowest transitions. The index is at 633 nm, from ε∞ in a finite field, with that spectrum's dispersion.", "check_against_measurements": {"summary": "Against measurements on dense films and bulk glasses of oxides and oxynitrides, this method's mean error, and its root-mean-square error in a change, were: density 1% low and 5% (45 cases); Young's modulus 18% low and 21% (29 cases); index 1% high and 3% (34 cases); dielectric constant κ 3% low and 37% (76 cases); Tauc gap 13% low and 23% (31 cases, and 1 with no value). Over amorphous materials of all sorts, they were 1% high and 2% for 50 bond lengths, and 1% high and 13% for 53 coordination numbers. No formation energy or thermal conductivity was compared.", "properties": {"density": {"bar": "met", "least_change_taken_as_resolved": "12%"}, "Young's modulus": {"bar": "missed, with an error in a change of 21% (23% among films), against a bar of 11% and 64% for predicting no change", "least_change_taken_as_resolved": "26%"}, "refractive index": {"bar": "missed, with an error in a change of 4.1% among films, against a bar of 3.5% and 19% for predicting no change", "least_change_taken_as_resolved": "7%"}, "dielectric constant κ": {"bar": "missed, with an error in a change of 37% (45% among films), against a bar of 15% and 90% for predicting no change", "least_change_taken_as_resolved": "45%"}, "Tauc gap": {"bar": "missed, with an error in a change of 23%, against a bar of 9% and 39% for predicting no change", "least_change_taken_as_resolved": "26%"}, "mean bond length": {"bar": "missed, with an error in a change of 2.7% among films, against a bar of 2% and 22% for predicting no change", "least_change_taken_as_resolved": "4%"}, "mean coordination number": {"bar": "missed, with an error in a change of 13% (15% among films), against a bar of 10% and 69% for predicting no change", "least_change_taken_as_resolved": "17%"}}}, "atoms_in_the_cell": {"Al": 28, "O": 62, "P": 8}, "density_g_per_cm3": 2.96, "youngs_modulus_gpa": 137.356, "mean_coordination": 4.444, "mean_bond_length_angstrom": 1.747, "formation_energy_ev_per_atom": -3.026, "static_dielectric_constant": 6.56, "refractive_index": 1.615, "tauc_gap_ev": 6.133, "bulk_modulus_gpa": 103.378, "shear_modulus_gpa": 53.715, "electronic_dielectric_constant": 2.575, "hse06_gap_between_levels_at_gamma_ev": 5.149, "failures": [], "structure_from_the_learned_potential": {"cubic_cell_side_angstrom": 10.365, "positions_angstrom": {"Al": [[0.458, 4.932, 10.217], [10.19, 5.786, 5.203], [3.968, 7.294, 1.435], [3.476, 0.127, 2.628], [0.64, 6.392, 7.725], [0.742, 2.033, 9.35], [6.881, 2.994, 7.264], [1.881, 4.726, 2.431], [4.173, 2.445, 6.167], [8.472, 0.347, 2.599], [7.812, 9.301, 7.857], [9.114, 5.018, 2.793], [8.258, 3.56, 9.477], [4.837, 5.337, 6.988], [3.724, 5.212, 10.148], [2.609, 8.331, 9.206], [9.456, 7.118, 0.54], [5.809, 7.716, 6.104], [7.838, 6.101, 7.313], [7.279, 2.938, 1.885], [9.315, 3.226, 4.716], [1.787, 7.94, 2.616], [6.637, 1.042, 9.95], [6.667, 5.699, 1.045], [2.568, 7.487, 6.196], [7.029, 8.631, 0.564], [6.869, 5.822, 4.347], [6.017, 8.867, 3.094]], "O": [[2.669, 6.477, 2.531], [9.276, 8.904, 0.243], [4.452, 2.472, 4.462], [6.484, 5.869, 6.199], [0.4, 5.13, 3.528], [4.935, 5.756, 1.052], [2.678, 3.509, 6.353], [2.389, 1.741, 9.828], [7.44, 1.355, 1.165], [5.35, 9.384, 6.556], [8.54, 4.929, 4.743], [4.923, 1.229, 9.685], [1.916, 0.736, 3.203], [8.019, 10.266, 6.37], [7.347, 4.102, 0.509], [4.141, 3.443, 10.335], [7.401, 2.148, 8.789], [4.445, 5.533, 8.607], [1.26, 4.693, 8.081], [5.692, 3.172, 2.454], [3.818, 1.4, 1.472], [0.872, 2.276, 7.609], [2.938, 9.193, 6.008], [4.21, 6.819, 6.185], [7.015, 9.73, 9.466], [5.392, 4.808, 4.253], [9.715, 5.468, 1.185], [9.557, 9.115, 8.194], [2.991, 8.924, 1.886], [7.74, 4.479, 8.053], [1.362, 6.306, 5.877], [9.477, 6.286, 6.88], [6.159, 1.506, 6.297], [6.331, 7.634, 4.377], [1.912, 7.562, 7.846], [10.357, 6.489, 9.451], [7.478, 0.968, 4.087], [8.618, 3.286, 2.942], [7.642, 6.988, 0.233], [7.143, 7.75, 7.467], [1.162, 8.437, 4.192], [9.997, 3.398, 9.791], [10.037, 0.996, 2.05], [8.237, 2.441, 5.968], [3.695, 0.974, 6.916], [3.403, 4.054, 2.945], [9.347, 9.665, 3.836], [5.514, 8.193, 1.474], [3.75, 9.392, 8.429], [1.221, 9.247, 9.802], [7.493, 9.313, 2.145], [0.11, 1.973, 4.309], [7.452, 5.779, 2.636], [2.023, 4.831, 0.563], [9.971, 0.739, 9.613], [1.156, 2.972, 2.215], [0.18, 3.98, 5.945], [5.264, 3.624, 6.921], [4.849, 10.013, 3.55], [9.316, 7.25, 4.444], [3.164, 7.118, 10.265], [10.361, 7.866, 2.214]], "P": [[3.933, 9.845, 6.972], [1.286, 3.591, 6.963], [4.714, 3.642, 3.518], [0.749, 1.689, 2.931], [10.14, 9.595, 9.531], [7.447, 1.078, 5.596], [3.793, 1.986, 0.073], [10.047, 8.362, 3.742]]}}, "structure_relaxed_by_dft": {"cubic_cell_side_angstrom": 10.382, "positions_angstrom": {"Al": [[0.461, 4.932, 10.236], [10.213, 5.799, 5.209], [3.985, 7.305, 1.434], [3.468, 0.125, 2.623], [0.643, 6.396, 7.736], [0.741, 2.034, 9.364], [6.89, 3.004, 7.276], [1.888, 4.731, 2.435], [4.183, 2.451, 6.18], [8.481, 0.349, 2.605], [7.833, 9.322, 7.876], [9.13, 5.027, 2.796], [8.266, 3.572, 9.494], [4.854, 5.35, 7.009], [3.729, 5.22, 10.174], [2.609, 8.338, 9.228], [9.473, 7.12, 0.536], [5.827, 7.733, 6.118], [7.858, 6.116, 7.327], [7.284, 2.947, 1.889], [9.332, 3.239, 4.725], [1.795, 7.945, 2.607], [6.643, 1.046, 9.965], [6.679, 5.711, 1.055], [2.579, 7.493, 6.214], [7.053, 8.649, 0.568], [6.883, 5.831, 4.358], [6.025, 8.882, 3.101]], "O": [[2.681, 6.484, 2.525], [9.285, 8.915, 0.25], [4.459, 2.487, 4.473], [6.497, 5.888, 6.21], [0.401, 5.135, 3.532], [4.946, 5.761, 1.055], [2.675, 3.491, 6.372], [2.393, 1.753, 9.836], [7.44, 1.36, 1.168], [5.345, 9.393, 6.578], [8.561, 4.949, 4.747], [4.927, 1.236, 9.709], [1.903, 0.744, 3.177], [8.027, 10.299, 6.398], [7.358, 4.113, 0.515], [4.138, 3.449, 10.369], [7.404, 2.16, 8.808], [4.438, 5.52, 8.624], [1.255, 4.694, 8.084], [5.697, 3.178, 2.46], [3.808, 1.396, 1.467], [0.86, 2.278, 7.623], [2.932, 9.206, 6.034], [4.226, 6.832, 6.206], [7.03, 9.75, 9.484], [5.411, 4.814, 4.258], [9.726, 5.467, 1.182], [9.574, 9.128, 8.222], [2.998, 8.933, 1.882], [7.75, 4.493, 8.066], [1.368, 6.32, 5.882], [9.499, 6.287, 6.89], [6.171, 1.517, 6.296], [6.347, 7.65, 4.386], [1.923, 7.556, 7.864], [10.379, 6.488, 9.467], [7.501, 0.955, 4.106], [8.618, 3.295, 2.956], [7.657, 7.0, 0.242], [7.168, 7.771, 7.47], [1.172, 8.458, 4.178], [10.007, 3.403, 9.801], [10.036, 1.023, 2.051], [8.252, 2.449, 5.975], [3.718, 0.972, 6.925], [3.41, 4.071, 2.967], [9.378, 9.673, 3.808], [5.534, 8.198, 1.479], [3.735, 9.415, 8.446], [1.214, 9.238, 9.824], [7.496, 9.339, 2.151], [0.115, 1.992, 4.302], [7.466, 5.793, 2.645], [2.027, 4.846, 0.565], [10.002, 0.731, 9.635], [1.158, 2.984, 2.209], [0.189, 3.983, 5.947], [5.277, 3.638, 6.922], [4.842, 10.021, 3.543], [9.35, 7.273, 4.46], [3.183, 7.127, 10.279], [10.38, 7.859, 2.213]], "P": [[3.932, 9.86, 6.991], [1.282, 3.587, 6.973], [4.723, 3.652, 3.525], [0.742, 1.704, 2.923], [10.157, 9.604, 9.559], [7.463, 1.087, 5.611], [3.793, 1.992, 0.073], [10.075, 8.372, 3.738]]}}, "run_times": ["melt and quench on the learned potential PET-MAD-S 1.6 (with VASP's single points, to correct its pressure), 6 runs (98 to 103 atoms): 4,398 to 6,075 s each on 4 vCPUs (AMD EPYC, Intel Xeon).", "r²SCAN+rVV10 relaxation in VASP, 6 runs (98 to 103 atoms): 213 to 410 s each on 16 vCPUs (AMD EPYC, Intel Xeon).", "r²SCAN response to a field in VASP, 4 runs (98 atoms): 387 to 939 s each on 16 vCPUs (AMD EPYC, Intel Xeon).", "r²SCAN+rVV10 force constants in VASP, 4 runs (98 atoms): 372 to 569 s each on 16 vCPUs (AMD EPYC).", "r²SCAN+rVV10 elastic constants in VASP, 6 runs (98 to 103 atoms): 604 to 1,687 s each on 16 vCPUs (AMD EPYC, Intel Xeon).", "HSE06 levels in VASP, 4 runs (98 atoms): 120 to 176 s each on 16 vCPUs (AMD EPYC, Intel Xeon).", "r²SCAN optical spectrum in VASP, 4 runs (98 atoms): 481 to 1,024 s each on 16 vCPUs (AMD EPYC)."]}